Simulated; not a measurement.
{"formula": "Ba3SrTa2O9", "space_group": "P6_3/m", "property": "Raman spectrum", "method": {"name": "harmonic modes at Γ, from force constants, Born charges and Raman tensors by perturbation theory in r²SCAN, with Placzek's formula for a powder's areas at 532 nm and 300 K, off resonance", "program": "The DFT code, with our own scripts for the modes, their symmetries and their areas", "known_error": "In our tests on 40 insulators, half of 110 measured Raman lines were met within 1.4%, and nine in ten within 7%; the line of largest area was the one that is measured strongest in 8 of 10 crystals (whose spectra we took from memory), and no efficiency was set against a measured one."}, "notes": ["Strongest means of largest area. Widths aren't calculated, and a narrow line may stand taller.", "Only a few kinds of bond are examined in naming a mode's motion, so it may also stretch others.", "The values leave out spin–orbit coupling.", "The remaining notes are on the crystal's structure and ground state.", "In a wide-gap oxide of Ti, V, Nb, Ta, Mo or W, the gap in r²SCAN is typically 0 to 15% below the measured edge of absorption, by our tests."], "caution": "Some of these results are doubtful; see the notes after them.", "values": {"lines_allowed_by_symmetry": 21, "strongest_line_cm-1": 79, "strongest_line_percent_of_area": 21, "strongest_line_efficiency_1e-9_per_cm_per_sr": 86, "total_efficiency_1e-9_per_cm_per_sr": 410, "lines": [{"frequency_cm-1": 29, "symmetry": "E1g", "area_percent_of_strongest": null, "kinetic_energy_and_motion": "O 50%, Ba 27%, Ta 23%; turns Ta₂O₉ groups"}, {"frequency_cm-1": 42, "symmetry": "E2g", "area_percent_of_strongest": null, "kinetic_energy_and_motion": "Ba 47%, Ta 34%, O 19%"}, {"frequency_cm-1": 79, "symmetry": "Ag", "area_percent_of_strongest": 100, "kinetic_energy_and_motion": "Ba 98%"}, {"frequency_cm-1": 97, "symmetry": "E2g", "area_percent_of_strongest": 38, "kinetic_energy_and_motion": "Ba 76%, O 19%"}, {"frequency_cm-1": 121, "symmetry": "E1g", "area_percent_of_strongest": 8, "kinetic_energy_and_motion": "Ba 64%, O 35%"}, {"frequency_cm-1": 126, "symmetry": "E2g", "area_percent_of_strongest": 68, "kinetic_energy_and_motion": "Ba 69%, O 21%"}, {"frequency_cm-1": 150, "symmetry": "E1g", "area_percent_of_strongest": 3, "kinetic_energy_and_motion": "Ta 69%, O 22%"}, {"frequency_cm-1": 164, "symmetry": "E2g", "area_percent_of_strongest": 3, "kinetic_energy_and_motion": "O 75%, Ta 17%; bends Ta₂O₉ groups"}, {"frequency_cm-1": 167, "symmetry": "Ag", "area_percent_of_strongest": 5, "kinetic_energy_and_motion": "O 96%; turns Ta₂O₉ groups"}, {"frequency_cm-1": 211, "symmetry": "Ag", "area_percent_of_strongest": 3, "kinetic_energy_and_motion": "Ta 77%, O 23%; bends Ta₂O₉ groups"}, {"frequency_cm-1": 266, "symmetry": "Ag", "area_percent_of_strongest": "<1", "kinetic_energy_and_motion": "O 97%; bends Ta₂O₉ groups"}, {"frequency_cm-1": 309, "symmetry": "E2g", "area_percent_of_strongest": 2, "kinetic_energy_and_motion": "O 79%, Ta 20%; stretches Ta–O"}, {"frequency_cm-1": 317, "symmetry": "E1g", "area_percent_of_strongest": 40, "kinetic_energy_and_motion": "O 99%; bends Ta₂O₉ groups"}, {"frequency_cm-1": 324, "symmetry": "E2g", "area_percent_of_strongest": 58, "kinetic_energy_and_motion": "O 93%; bends Ta₂O₉ groups"}, {"frequency_cm-1": 355, "symmetry": "Ag", "area_percent_of_strongest": 4, "kinetic_energy_and_motion": "O 88%; bends Ta₂O₉ groups"}, {"frequency_cm-1": 435, "symmetry": "E2g", "area_percent_of_strongest": 42, "kinetic_energy_and_motion": "O 100%; bends Ta₂O₉ groups"}, {"frequency_cm-1": 443, "symmetry": "E1g", "area_percent_of_strongest": "<1", "kinetic_energy_and_motion": "O 99%; stretches Ta–O antisymmetrically"}, {"frequency_cm-1": 540, "symmetry": "Ag", "area_percent_of_strongest": 8, "kinetic_energy_and_motion": "O 98%; stretches Ta–O symmetrically"}, {"frequency_cm-1": 653, "symmetry": "E2g", "area_percent_of_strongest": "<1", "kinetic_energy_and_motion": "O 94%; stretches Ta–O antisymmetrically"}, {"frequency_cm-1": 653, "symmetry": "E1g", "area_percent_of_strongest": 15, "kinetic_energy_and_motion": "O 94%; stretches Ta–O antisymmetrically"}, {"frequency_cm-1": 817, "symmetry": "Ag", "area_percent_of_strongest": 83, "kinetic_energy_and_motion": "O 98%; stretches Ta–O symmetrically"}], "optical_modes_by_where_symmetry_allows_them": {"Raman": "7Ag + 6E1g + 8E2g", "infrared": "7Au + 8E1u", "neither Raman nor infrared": "7Bg + 8Bu + 7E2u"}, "mean_electronic_permittivity": 3.71}, "structure": {"cell": {"a": 6.084, "c": 15.465}, "sites": [["Ba", "2a", 0, 0, 0.25], ["Ba", "4f", "1/3", "2/3", 0.1194], ["Sr", "2b", 0, 0, 0], ["Ta", "4f", "1/3", "2/3", 0.6544], ["O", "6h", 0.4758, 0.0452, 0.25], ["O", "12i", 0.1147, 0.3551, 0.5986]], "relaxed_in": "r²SCAN", "starting_structure": "a measured one from the Crystallography Open Database"}, "ground_state": {"method": "r²SCAN", "program": "dft", "energy_above_hull_meV_per_atom": 0, "magnetic_order": "none"}, "notes_on_the_results": {"notes": ["Its lines under 50 cm⁻¹ aren't counted among the strongest, in the shares or in the efficiencies. They lie close to the laser's own line, and their areas go nearly as the inverse square of an unsure frequency. As calculated, and in percent of the strongest line above 50 cm⁻¹, those areas are 398 at 29 and 7 at 42 cm⁻¹.", "The line at 817 cm⁻¹ is 83% as strong as the strongest, so a small error could make them change places.", "In the vibration at 79 cm⁻¹, with the largest move of an atom taken as 0.1 Å, the first-order changes of length include −0.01 to +0.07 Å for Ba–O (2.68 to 3.02 Å long, and changing most at 2.85).", "For the three strongest lines above 50 cm⁻¹, the sites with at least 15% of the kinetic energy are: Ba2 (98%) in the Ag line at 79 cm⁻¹; O2 (94%) in the Ag line at 817 cm⁻¹; Ba2 (64%) and O2 (18%) in the E2g line at 126 cm⁻¹. An element's sites are numbered in the structure's order.", "In its harmonic spectrum, by frozen waves, a mode at Γ or on the zone's boundary is too soft, beside the calculation's noise, to be sure of its frequency or that it's real."]}, "run_times": {"this_property": ["r²SCAN DFPT Γ-point phonons, permittivity and Born charges with their ground state (30 atoms, 32 k-points, further k-points of its own for the field's response): 82 s on 16 vCPUs (AMD EPYC).", "r²SCAN DFPT Raman tensors and χ⁽²⁾ with their ground state (30 atoms, 9 k-points, 32-point k-mesh for the density and further k-points of its own for the field's response): 1.8 min on 16 vCPUs (Intel Xeon).", "Together these used 50 vCPU-minutes."]}}